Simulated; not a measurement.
{"material": "amorphous Ge₂₄Ga₁₂Se₆₄", "family": "selector and phase-change alloys", "design": {"base": "Se", "second": "Ge", "second_percent": 24, "third": "Ga", "third_percent": 12, "fourth": null, "fourth_percent": 0}, "nominal_atomic_percent": {"Ga": 12.0, "Ge": 24.0, "Se": 64.0}, "method": "One cell of this glass, which learned potentials quenched from the melt and DFT then relaxed. One cell's values scatter about the glass's. The melts were cooled under a load, which was chosen to bring six trial glasses near their measured densities. So fast a quench leaves more disorder than a real glass has, and the composition may really crystallise or unmix. VASP then calculated the cells in r²SCAN+rVV10 at one k-point, without spin. A cell counts as relaxed if no force is over 0.15 eV/Å. A learned potential proposes how the ions follow a strain or a field, and directions in which it slides are pinned. That can leave one cell's modulus a fifth too high. The moduli are Voigt's averages, an upper bound. Neighbours are counted within 0.4 Å of the sum of their covalent radii but not across four-membered rings, and their means are over the atoms. The mean bond length averages each kind of bond's median. The formation energy is from the elements' crystals and molecules, whose runs had their own cutoff and k-meshes, with no correction. The electrons' responses are plain r²SCAN's. The spectrum is of independent electrons on a finer mesh, with the empty bands raised by HSE06's shift. Tauc's line is fitted where α is 100,000 to 400,000 per cm. The index is at 1550 nm, from that spectrum alone. The index leaves out the defects' absorption, below the Tauc gap or under 0.25 eV in r²SCAN. A nearly gapless cell's index can be a fifth from the others'.", "check_against_measurements": {"summary": "Against measurements on chalcogenide films and glasses, this method's mean error, and its root-mean-square error in a change, were: density 3% low and 4% (32 cases, and 1 with no value); Young's modulus 14% low and 20% (32 cases); index 7% high and 11% (18 cases); dielectric constant κ 4% high and 24% (8 cases, and 2 with no value); Tauc gap 22% low and 29% (27 cases). Over amorphous materials of all sorts, they were 1% high and 2% for 50 bond lengths, and 1% high and 13% for 53 coordination numbers. Between like materials the Tauc gap did no better than predicting no change. There were too few cases to judge dielectric constant κ. No formation energy or thermal conductivity was compared.", "properties": {"density": {"bar": "met", "least_change_taken_as_resolved": "10%"}, "Young's modulus": {"bar": "missed, with an error in a change of 20%, against a bar of 13% and 44% for predicting no change", "least_change_taken_as_resolved": "22%"}, "refractive index": {"bar": "missed, with an error in a change of 11%, against a bar of 3.5% and 22% for predicting no change", "least_change_taken_as_resolved": "13%"}, "mean bond length": {"bar": "missed, with an error in a change of 2.7% among films, against a bar of 2% and 22% for predicting no change", "least_change_taken_as_resolved": "4%"}, "mean coordination number": {"bar": "missed, with an error in a change of 13% (15% among films), against a bar of 10% and 69% for predicting no change", "least_change_taken_as_resolved": "17%"}}, "failed": {"Tauc gap, between like materials": "an error in a change of 29%, against a bar of 9% and 24% for predicting no change"}}, "atoms_in_the_cell": {"Ga": 12, "Ge": 24, "Se": 64}, "density_g_per_cm3": 4.506, "youngs_modulus_gpa": 26.672, "mean_coordination": 2.82, "mean_bond_length_angstrom": 2.4, "formation_energy_ev_per_atom": -0.311, "static_dielectric_constant": 10.507, "refractive_index": 2.602, "tauc_gap_ev": 1.271, "bulk_modulus_gpa": 19.241, "shear_modulus_gpa": 10.509, "electronic_dielectric_constant": 6.648, "hse06_gap_between_levels_at_gamma_ev": 1.51, "failures": [], "structure_from_the_learned_potential": {"cubic_cell_side_angstrom": 14.024, "positions_angstrom": {"Ga": [[13.668, 2.376, 3.802], [5.787, 9.978, 5.662], [13.121, 5.508, 4.891], [4.315, 3.334, 4.781], [2.011, 8.693, 1.348], [4.886, 13.985, 6.037], [12.562, 7.997, 7.863], [8.958, 0.822, 12.576], [10.591, 0.446, 2.204], [3.327, 2.623, 10.766], [6.74, 6.407, 6.095], [10.025, 3.298, 4.303]], "Ge": [[8.283, 3.565, 1.293], [10.021, 7.493, 4.778], [7.848, 9.077, 8.376], [6.122, 8.254, 11.494], [7.971, 9.738, 0.033], [10.203, 2.184, 9.672], [2.58, 7.938, 10.893], [11.416, 0.032, 5.457], [13.566, 11.699, 7.382], [6.995, 3.742, 11.207], [1.202, 13.381, 10.444], [12.691, 9.14, 5.017], [4.716, 0.303, 2.672], [11.413, 9.109, 10.841], [10.16, 11.819, 0.092], [4.303, 7.319, 3.664], [1.534, 5.047, 2.535], [7.309, 1.037, 9.235], [7.829, 6.152, 13.75], [14.015, 6.204, 10.657], [13.737, 2.635, 10.255], [3.621, 11.066, 3.907], [3.27, 0.521, 13.355], [1.564, 11.363, 13.848]], "Se": [[6.66, 10.428, 12.226], [1.869, 6.374, 9.21], [9.877, 13.065, 3.991], [7.827, 7.457, 4.164], [10.431, 2.58, 11.962], [6.327, 4.354, 0.142], [4.287, 6.997, 12.284], [2.661, 13.027, 3.082], [3.543, 10.198, 0.227], [8.031, 6.806, 11.482], [2.314, 8.976, 3.788], [8.241, 6.798, 7.983], [9.463, 10.102, 9.776], [5.004, 3.921, 9.789], [14.012, 10.002, 0.948], [10.192, 1.928, 6.213], [10.33, 9.417, 13.664], [6.855, 7.889, 0.985], [13.589, 0.122, 4.538], [11.427, 12.634, 7.403], [8.186, 3.266, 8.8], [11.808, 6.619, 9.638], [9.571, 12.632, 12.012], [8.238, 11.565, 1.518], [4.762, 7.83, 6.173], [0.062, 7.442, 6.082], [13.96, 11.09, 5.066], [6.109, 4.13, 6.209], [7.782, 10.673, 6.678], [13.489, 6.156, 2.652], [10.796, 9.063, 6.547], [11.529, 2.699, 2.522], [1.097, 11.165, 11.408], [8.501, 1.148, 0.931], [5.716, 13.663, 8.299], [11.365, 8.617, 3.131], [6.716, 1.138, 11.586], [13.516, 9.885, 8.958], [3.51, 13.991, 10.97], [3.92, 11.509, 6.258], [1.277, 13.206, 8.056], [1.144, 2.782, 1.996], [1.229, 13.688, 0.169], [6.415, 13.83, 4.218], [13.394, 0.545, 11.355], [3.19, 1.598, 5.965], [2.684, 6.38, 0.932], [3.374, 10.09, 10.205], [5.478, 8.701, 9.248], [2.818, 5.354, 4.58], [0.524, 7.968, 12.138], [0.005, 3.586, 5.788], [9.412, 14.016, 9.14], [12.128, 2.874, 8.511], [4.631, 2.641, 2.476], [11.985, 13.048, 0.878], [1.679, 2.703, 9.026], [13.692, 4.306, 11.986], [5.206, 13.662, 0.39], [7.827, 3.656, 3.564], [5.72, 10.256, 3.266], [3.012, 2.836, 13.127], [10.787, 5.381, 5.589], [9.854, 5.19, 0.484]]}}, "structure_relaxed_by_dft": {"cubic_cell_side_angstrom": 14.117, "positions_angstrom": {"Ga": [[13.753, 2.448, 3.781], [5.876, 9.999, 5.679], [13.263, 5.585, 4.946], [4.405, 3.325, 4.804], [2.088, 8.713, 1.431], [4.981, 14.051, 6.068], [12.607, 8.103, 7.98], [9.047, 0.776, 12.625], [10.647, 0.452, 2.19], [3.344, 2.625, 10.836], [6.891, 6.424, 6.075], [10.101, 3.357, 4.27]], "Ge": [[8.36, 3.58, 1.249], [10.142, 7.572, 4.793], [7.873, 9.07, 8.38], [6.111, 8.416, 11.456], [7.95, 9.786, 0.038], [10.284, 2.123, 9.695], [2.423, 8.054, 11.083], [11.527, 0.099, 5.409], [13.672, 11.806, 7.431], [7.077, 3.736, 11.272], [1.207, 13.514, 10.501], [12.814, 9.231, 5.115], [4.718, 0.243, 2.69], [11.381, 9.202, 10.915], [10.189, 11.856, 0.111], [4.413, 7.317, 3.712], [1.593, 5.121, 2.58], [7.369, 0.997, 9.298], [7.759, 6.197, 13.791], [14.008, 6.247, 10.785], [13.81, 2.647, 10.268], [3.683, 11.095, 3.967], [3.286, 0.51, 13.436], [1.636, 11.461, 0.05]], "Se": [[6.686, 10.54, 12.305], [1.763, 6.52, 9.344], [9.947, 13.176, 4.007], [7.961, 7.519, 4.119], [10.551, 2.523, 11.989], [6.347, 4.317, 0.124], [4.26, 7.18, 12.309], [2.677, 13.05, 3.148], [3.595, 10.239, 0.259], [7.947, 6.856, 11.517], [2.4, 8.985, 3.865], [8.429, 6.834, 7.922], [9.433, 10.126, 9.812], [5.033, 3.967, 9.94], [0.056, 10.071, 1.083], [10.258, 1.97, 6.184], [10.317, 9.433, 13.75], [6.761, 7.936, 0.935], [13.655, 0.16, 4.383], [11.589, 12.86, 7.416], [8.273, 3.212, 8.834], [11.805, 6.721, 9.765], [9.635, 12.656, 12.095], [8.293, 11.562, 1.579], [4.889, 7.823, 6.211], [0.061, 7.511, 6.237], [0.052, 11.137, 5.169], [6.246, 4.136, 6.185], [7.878, 10.683, 6.678], [13.69, 6.318, 2.738], [10.887, 9.153, 6.596], [11.585, 2.727, 2.475], [1.036, 11.296, 11.64], [8.578, 1.152, 0.885], [5.808, 13.686, 8.339], [11.536, 8.719, 3.192], [6.785, 1.147, 11.655], [13.527, 10.042, 9.054], [3.522, 14.069, 11.051], [4.0, 11.532, 6.312], [1.378, 13.211, 8.144], [1.122, 2.9, 1.973], [1.226, 13.789, 0.164], [6.461, 13.851, 4.197], [13.446, 0.538, 11.382], [3.317, 1.62, 6.084], [2.746, 6.414, 0.944], [2.941, 10.357, 10.551], [5.591, 8.947, 9.234], [2.892, 5.372, 4.624], [0.411, 7.931, 12.371], [0.029, 3.621, 5.794], [9.464, 14.042, 9.199], [12.203, 2.855, 8.519], [4.648, 2.577, 2.502], [12.03, 13.079, 0.892], [1.695, 2.717, 9.083], [13.754, 4.288, 12.04], [5.21, 13.72, 0.389], [7.89, 3.707, 3.529], [5.773, 10.287, 3.279], [2.985, 2.814, 13.196], [10.908, 5.441, 5.57], [9.833, 5.275, 0.376]]}}, "run_times": ["melt and quench on a learned NEP in LAMMPS, and an anneal on PET-MAD-S 1.6, 6 runs (100 atoms): 1,267 to 1,441 s each on 4 vCPUs (AMD EPYC).", "r²SCAN+rVV10 relaxation in VASP, 6 runs (100 atoms): 276 to 943 s each on 16 vCPUs (AMD EPYC, Intel Xeon).", "r²SCAN response to a field in VASP, 4 runs (100 atoms): 1,833 to 2,542 s each on 16 vCPUs (AMD EPYC, Intel Xeon).", "r²SCAN+rVV10 force constants in VASP, 4 runs (100 atoms): 445 to 657 s each on 16 vCPUs (AMD EPYC, Intel Xeon).", "r²SCAN+rVV10 elastic constants in VASP, 6 runs (100 atoms): 796 to 1,487 s each on 16 vCPUs (AMD EPYC).", "HSE06 levels in VASP, 4 runs (100 atoms): 163 to 478 s each on 16 vCPUs (AMD EPYC, Intel Xeon).", "r²SCAN optical spectrum in VASP, 4 runs (100 atoms): 472 to 898 s each on 16 vCPUs (AMD EPYC)."]}